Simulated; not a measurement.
{"formula": "KNbS2", "space_group": "P6_3/mmc", "property": "self-trapping of a carrier as a small polaron", "of": {"carrier": "electron"}, "method": {"name": "r²SCAN supercell at one k-point, searched from several distortions in PBEsol, with the carrier's self-interaction avoided by taking its energy from an orbital of the distorted, neutral cell and its forces from a run with a twentieth of it, and corrected for the cell's size", "program": "VASP 6.6.1, with our DFT code for the permittivities, and pydefect 0.10.1 for the correction", "known_error": "In 34 cases in oxides and halides, of which only three were free holes, it agreed with measurement on whether a carrier traps itself."}, "notes": ["A starting distortion around a single atom was calculated for Nb and K, and for no other element."], "caution": "Some of these results are doubtful; see the notes after them.", "values": {"trapping_energy_eV": 0.0}, "structure": {"cell": {"a": 3.463, "c": 15.542}, "sites": [["K", "2a", 0, 0, 0], ["Nb", "2b", 0, 0, 0.25], ["S", "4f", "1/3", "2/3", 0.1512]], "relaxed_in": "r²SCAN", "starting_structure": "a calculated one from the Materials Project"}, "ground_state": {"method": "r²SCAN", "program": "our DFT code", "energy_above_hull_meV_per_atom": 0, "magnetic_order": "none"}, "notes_on_the_results": {"notes": ["The supercell has 72 atoms, and its images lie 10.4 Å apart. In that cell, at one mean-value k-point, away from Γ, VASP relaxed two starting distortions with PBEsol, in which none bound the electron, and then the likeliest of them with r²SCAN. In r²SCAN, at that k-point, the undistorted cell's lowest empty orbital is 59% on Nb, 28% on K and 13% on S, counting only what lies within spheres about the atoms, which would miss much of it if it is s-like.", "No self-trapped electron was found. Held on and around one Nb (one with 6 S neighbours), it costs 0.27 eV more than a free electron at the conduction-band bottom, and is on the verge of spreading out. So the trapping energy is given as 0. A large polaron, wider than the cell, isn't ruled out.", "Another form of this crystal is 5 meV per atom lower, so this one may be unstable to a distortion that this supercell can't hold.", "The remaining notes are on the crystal's structure and ground state.", "At its size, the gap in r²SCAN is typically 20 to 40% too narrow, by our tests, and can be under half the real one."]}, "run_times": {"this_property": ["Our DFT code, r²SCAN single point (8 atoms, 98 k-points): 5 s on 4 vCPUs (Intel Xeon).", "Our DFT code, r²SCAN DFPT Γ-point phonons, permittivity and Born charges with their ground state (8 atoms, 162 k-points, further k-points of its own for the field's response): 16 s on 16 vCPUs (AMD EPYC).", "pydefect, finite-size charge corrections: 6 s on 4 vCPUs (AMD EPYC)."]}}